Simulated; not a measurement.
{"formula": "BeCl2", "space_group": "Ibam", "property": "point defect", "of": {"defect": "Sc on Be's site"}, "method": {"name": "HSE06 supercell at one k-point, with the atoms held where r²SCAN+rVV10 left them after a search in PBEsol, and corrected for its size", "program": "VASP 6.6.1, with our DFT code for the band gap and the permittivities, and pydefect 0.10.1 for the correction"}, "notes": ["Charges from +1 to −3 were calculated, in a supercell of 48 atoms whose images lie 10.4 Å apart. There, at one mean-value k-point, away from Γ, VASP relaxed 19 defect structures with PBEsol, and then, with r²SCAN+rVV10, the best at each charge that the defect held. A relaxation stops, often at its first step in the second functional, once it is predicted to gain under 4 meV more in the first or 8 meV in the second, and that gain is counted. One that runs out of steps may have up to 50 meV left. The size correction (after Kumagai and Oba) uses a static permittivity of 3.0 to 4.8 by axis.", "VASP then ran HSE06 on four of the defect's structures and on the perfect cell, with the atoms held. Those are the states that were stable in r²SCAN or might become so, with any other spin that lay lowest in PBEsol but that neither of the two could hold, and the hybrid hasn't tested any other charge. The valence-band top is the perfect cell's highest level, moved by r²SCAN's step from its k-point to the true top, and the gap of 7.9 eV is HSE06's by our DFT code.", "Where Sc has a partly filled d or f shell, its levels are less sure, since its structures and spins come from semilocal functionals, and a hybrid too can misplace such a shell.", "Only the nearest neighbours are listed, so longer bonds may be left out.", "The remaining notes are on the crystal's structure and ground state.", "A real form can lie above another if it is made at high pressure or temperature. DFT can also misrank two forms, as r²SCAN puts rutile above anatase, and hcp Co above bcc.", "The gap of a halide in r²SCAN+rVV10 is typically 25 to 35% too narrow, by our tests."], "caution": "Some of these results are doubtful; see the notes after them.", "structure": {"cell": {"a": 5.155, "b": 9.693, "c": 5.204}, "sites": [["Be", "4a", 0, 0, 0.25], ["Cl", "8j", 0.2129, 0.1135, 0]], "relaxed_in": "r²SCAN+rVV10", "starting_structure": "a measured one from the Crystallography Open Database"}, "values": {"host_band_gap_eV": 7.85, "stable_charges": [1, 0, -1], "transition_levels": [{"charges": "+1/0", "above_valence_band_eV": 4.23, "below_conduction_band_eV": 3.62}, {"charges": "0/-1", "above_valence_band_eV": 6.73, "below_conduction_band_eV": 1.12}]}, "ground_state": {"method": "r²SCAN+rVV10", "program": "our DFT code", "energy_above_hull_meV_per_atom": 16, "magnetic_order": "none"}, "notes_on_the_results": {"notes": ["As the Fermi level rises through the gap, the defect's charge goes from +1 to 0, then −1. (+1/0) lies 4.23 eV above the valence-band top and 3.62 eV below the conduction-band bottom. (0/−1) lies 6.73 eV above the valence-band top and 1.12 eV below the conduction-band bottom.", "Counting from the valence-band top, the study from r²SCAN+rVV10's energies, in the same gap, has (+1/0) at 4.32 eV; (0/−1) at 6.60 eV; (−1/−2) at 7.74 eV.", "At a charge of +1, it has 5 Cl at 2.38 to 2.75 Å, where Be had 4 Cl at 2.03 Å, and lies 1.2 Å off the site, and 3 Cl atoms have moved 0.7 to 0.8 Å off their sites. At a charge of 0, with one unpaired electron and 98% of the atoms' spin on one Sc, it has 5 Cl at 2.42 to 2.89 Å and 2 Be at 2.94 Å, where Be had 4 Cl at 2.03 Å and 2 Be at 2.60 Å, and lies 1.3 Å off the site, and 2 Cl atoms have moved 0.8 Å away from the defect's site. At a charge of −1, it has 4 Cl at 2.31 to 2.59 Å and 1 Be at 2.42 Å, where Be had 4 Cl at 2.03 Å and 1 Be at 2.60 Å, and lies 0.8 Å off the site, and one Cl atom has moved 1.3 Å away from the defect's site.", "HSE06 often makes so wide a gap too narrow, by a few tenths of an eV or, in the widest, by over 2 eV, so levels may lie further from one edge or both than is given, and one just inside the true gap may be missed.", "The remaining notes are on the crystal's structure and ground state.", "The crystal lies 16 meV per atom above another structure of this formula, a measured one (COD 1526854) in space group I4_1/acd."], "on_the_method": {"known_error": "Twenty donors' levels were 0.13 eV from measured ones on average, but the eight deeper than 0.1 eV were 0.3 off and the worst 1.2."}}, "run_times": {"this_property": ["Our DFT code, r²SCAN single point, 2 runs (6 atoms): 5 s (75 k-points) and 6 s (300 k-points) on 4 vCPUs (AMD EPYC).", "Our DFT code, r²SCAN single point with band energies, 2 runs (6 atoms, 75 k-points): 5 s (bands at 11 k-points) and 6 s (bands at 96 k-points) on 4 vCPUs (AMD EPYC).", "Our DFT code, HSE06 single point with band energies (6 atoms, 48 k-points, bands at 2 k-points): 14 s on 16 vCPUs (Intel Xeon).", "Our DFT code, r²SCAN single point with band energies (6 atoms, 128 k-points, bands at 4 k-points): 6 s on 4 vCPUs (Intel Xeon).", "Our DFT code, r²SCAN DFPT Γ-point phonons, permittivity and Born charges with their ground state (6 atoms, 75 k-points, further k-points of its own for the field's response): 11 s on 4 vCPUs (AMD EPYC).", "pydefect, finite-size charge corrections, 22 runs: 2 to 4 s each on 4 vCPUs, summing to 53 s.", "Its runs, timed or not, include those on the perfect crystal, and the semilocal search for the defect's structures."]}}